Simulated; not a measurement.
{"property": "core-level binding energies and their shifts (XPS)", "surface": "Mo(110), with half a layer of O in threefold hollows (2×1)", "species": "Sn(NMe2)4 (tetrakis(dimethylamido)tin), adsorbed whole. 2 of its N are each bonded to 1 Mo of the surface; its Sn is bonded to 2 O of the surface.", "structure_from": "r²SCAN+rVV10 in our DFT code relaxed it, after a search with a learned potential. It's the lowest structure found in which the adsorbate stays whole, and its reactions, which may lead lower, weren't searched for. In that functional it lies at -2.90 eV from the clean slab and the free adsorbate.", "series": ["Core levels after adsorption of the compounds M(NMe2)4 on Mo(110), with half a layer of O in threefold hollows (2×1), changing the central atom M", "Core levels after adsorption of Sn(NMe2)4 on metals with adsorbed O, changing the metal, with its usual cover of O", "Core levels after adsorption of Sn(NMe2)4 on the metals, nitrides and oxides that meet in selective deposition, changing the surface"], "slab": "The slab was cut from the bulk crystal, with 4 atomic layers. The lowest 2 are held at the bulk's places. Here its cell has 64 Mo, 8 O, Sn, 8 C, 4 N and 24 H in all, on 1.12 nm², which makes 0.89 of the added species per nm². The pattern of O is borrowed from W(110).", "definition": "A binding energy is the energy that takes one electron out of that atom's core shell, with the other electrons relaxed and the nuclei held, as in the main line of an X-ray photoelectron spectrum (XPS). It counts from the Fermi level. For a shift from a gas, the clean face's work function is added. A shift is this line less the other, so that a positive one is a higher binding energy. Its initial-state part is the change in the depth of the shell's Kohn–Sham level without a hole, and its final-state part is the rest, which is negative where the hole is better screened. Satellites, multiplets and vibrations are left out.", "method": "Plane-wave PAW DFT in VASP 6.6.1, in r²SCAN, RPBE and PBEsol, all on that one structure, with a cutoff of 450 eV, real-space projectors, Gaussian smearing of 0.15 eV, a Γ-centred 3×3 mesh, and the Coulomb kernel cut off across the vacuum. The PAW files are Mo_sv, O, Sn_d, C, N_GW and H. Each energy is the difference of two self-consistent total energies, with and without the hole (ΔSCF). The hole is spherical and has no spin, and the rest of the core is frozen. The runs have no spin. The electron goes to the Fermi level. Our own classical correction, for a charge and its mirror image with the calculated dipole, takes out the repulsion of the hole's periodic images. Charges are Bader's, from critic2, and count the hole's own. They're only a rough guide to a shift, since a hole makes its atom's basin swell, and the border between two atoms of one element moves easily. So a species' gain of Bader electrons overstates what the hole draws from the slab, most of all where its atom is bonded to the surface. A bond here is a distance within about 0.4 Å of the sum of two covalent radii.", "scale": "The calculation gives only differences, so each functional is made to match one measured line of each element, which no shift depends on: Sn 3d5/2 at 484.9 eV from the Fermi level in white tin (as given by the X-Ray Data Booklet); N 1s at 405.52 eV in NH3 gas (as given by Jana and Herbert, 2023); C 1s at 290.84 eV in CH4 gas (as given by Wang and Chong, 2025); Mo 3d5/2 at 227.9 eV from the Fermi level in molybdenum (as given by the X-Ray Data Booklet); O 1s at 539.9 eV in H2O gas (as given by Ozaki et al., 2016).", "known_errors": "Our lab check was on faces of metals, clean and with atoms or small molecules. r²SCAN missed 19 measured shifts of the substrate's own top atoms by 0.07 eV on average, or 20% of their mean size (RPBE by 0.06 eV and PBEsol by 0.06 eV), and by 0.1 at most, and had the right sign in 15 of the 15 of 0.2 eV or more. It missed 34 binding energies by 0.20 eV on average, or 0.05% (RPBE by 0.26 eV and PBEsol by 0.27 eV), and by 0.7 at most. In a change of those from one species or surface to another it missed by 0.29 eV, or 23% of the changes' mean size. That met our own marks. It had no case like this one, with such a species on this sort of substrate, so these values' errors may be larger. The scale of Sn is set in a metallic crystal, and carries over to other materials less well. On such scales r²SCAN's binding energies of gases were off from measurements by -0.1 to +0.1 eV for Sn, -1.2 to -0.3 eV for Ti, -1.1 to -0.3 eV for Cr, +0.3 to +0.4 eV for Fe and +0.2 to +0.9 eV for Co (at most 0.3%), and no other element was tested. A distance between such a line and another element's has that error too, and shifts between like compounds should be surer. On the molecules by which we chose the PAW files, r²SCAN's shifts differed on average from those of all-electron PySCF, whose whole core relaxes, by 0.03 eV for Sn (1%; 5 molecules; 0.17 eV in the final-state part alone), 0.04 eV for N (1%; 8 molecules; 0.02 eV in the final-state part alone), 0.05 eV for C (1%; 10 molecules; 0.03 eV in the final-state part alone), 0.17 eV for Mo (3%; 4 molecules; 0.04 eV in the final-state part alone) and 0.03 eV for O (2%; 8 molecules; 0.05 eV in the final-state part alone). In tests on Al, Cu or Ru, a line moved by 0.02 eV on average and 0.07 at most with the holes twice as far apart, at the same coverage (6 holes, in PBEsol); by 0.01 eV on average and 0.02 at most with a finer k-mesh (6 holes, in PBEsol); by 0.04 eV on average and 0.14 at most with a cutoff of 600 eV and exact projectors (6 holes, in r²SCAN). At the top of a tall species the holes' distance moved one by 0.11 eV. No thicker slab of a metal was tested. No shift of a surface species from a free molecule was checked against measurements, and such a one also has the error of the face's vacuum level. The lines are for this coverage, and include the field of the species in the other cells. In three PBEsol tests outside metals, a quarter of the coverage moved a line by 0.14 to 0.37 eV, or 14 to 27% of the species' change to the vacuum level. A line also depends on its structure: bonds 0.02 Å shorter moved one molecule's Hf 4f by 0.22 eV.", "substrate": {"about": "Its own lines are of a hole in a supercell of 64 atoms of the bulk crystal, at the slab's calculated lattice. The scales' crystals have lattices of their own, so even a pure metal's line can differ a little from the one that sets its scale.", "binding_energy_eV": {"Mo 3d5/2": {"r²SCAN": 227.9, "RPBE": 227.9, "PBEsol": 227.9}}, "clean_face's_work_function_eV": {"r²SCAN": 5.09, "RPBE": 4.9, "PBEsol": 5.16}, "work_function_with_the_species_in_r²SCAN_eV": 3.96}, "lines": [{"line": "Sn 3d5/2", "atom": "Sn1", "which_is": "Sn in Sn(NMe2)4, bonded to 4 N, and to 2 O of the surface", "atoms_like_it_with_itself": 1, "bond_lengths_ang": {"N": [2.05, 2.05, 2.21, 2.27], "surface O": [2.25, 2.34]}, "height_over_the_clean_face's_outermost_heavy_atom_ang": 1.9, "binding_energy_eV": {"r²SCAN": 486.2, "RPBE": 486.05, "PBEsol": 485.95}, "shifts": [{"from": "free Sn(NMe2)4's Sn bonded to 4 N", "eV": {"r²SCAN": -0.19, "RPBE": -0.37, "PBEsol": -0.23}, "initial-state_part_in_r²SCAN_eV": 1.67, "final-state_part_in_r²SCAN_eV": -1.86}], "in_r²SCAN": {"bader_charge_without_and_with_the_hole_e": [2.21, 2.33], "species'_gain_of_bader_electrons_with_the_hole": 0.7, "correction_for_the_hole's_images_already_included_eV": -0.03}}, {"line": "N 1s", "atom": "N2", "which_is": "N in Sn(NMe2)4, bonded to 2 C and Sn, and to Mo of the surface", "atoms_like_it_with_itself": 2, "bond_lengths_ang": {"C": [1.48, 1.48], "Sn": [2.21], "surface Mo": [2.3]}, "height_over_the_clean_face's_outermost_heavy_atom_ang": 1.3, "binding_energy_eV": {"r²SCAN": 398.41, "RPBE": 398.46, "PBEsol": 398.6}, "shifts": [{"from": "free Sn(NMe2)4's N bonded to 2 C and Sn", "eV": {"r²SCAN": 0.12, "RPBE": 0.04, "PBEsol": 0.21}, "initial-state_part_in_r²SCAN_eV": 2.34, "final-state_part_in_r²SCAN_eV": -2.22}], "in_r²SCAN": {"bader_charge_without_and_with_the_hole_e": [-1.21, -1.18], "species'_gain_of_bader_electrons_with_the_hole": 0.51, "range_of_the_like_atoms'_initial-state_shifts_from_this_one_eV": [0.0, 0.14], "correction_for_the_hole's_images_already_included_eV": -0.04}}, {"line": "C 1s", "atom": "C3", "which_is": "C in Sn(NMe2)4, bonded to 3 H and N", "atoms_like_it_with_itself": 8, "bond_lengths_ang": {"H": [1.09, 1.1, 1.1], "N": [1.45]}, "height_over_the_clean_face's_outermost_heavy_atom_ang": 4.5, "doubt": "With a hole in every cell the work function is under 2 eV, so the species probably draws too many electrons. In one such test, putting the holes twice as far apart cut those by 30%, and the line by 0.11 eV. The hole draws much of an electron from the slab, although it lies over 4 Å above the surface. That state may be weak in a spectrum, whose main line would then lie higher.", "binding_energy_eV": {"r²SCAN": 285.81, "RPBE": 285.9, "PBEsol": 285.82}, "shifts": [{"from": "free Sn(NMe2)4's C bonded to 3 H and N", "eV": {"r²SCAN": -0.06, "RPBE": -0.09, "PBEsol": 0.03}, "initial-state_part_in_r²SCAN_eV": 1.13, "final-state_part_in_r²SCAN_eV": -1.19}], "in_r²SCAN": {"bader_charge_without_and_with_the_hole_e": [0.39, -0.76], "species'_gain_of_bader_electrons_with_the_hole": 0.47, "range_of_the_like_atoms'_initial-state_shifts_from_this_one_eV": [-0.27, 0.38], "correction_for_the_hole's_images_already_included_eV": -0.32}}, {"line": "N 1s", "atom": "N4", "which_is": "N in Sn(NMe2)4, bonded to 2 C and Sn", "atoms_like_it_with_itself": 2, "bond_lengths_ang": {"C": [1.44, 1.45], "Sn": [2.05]}, "height_over_the_clean_face's_outermost_heavy_atom_ang": 3.3, "doubt": "With a hole in every cell the work function is under 2 eV, so the species probably draws too many electrons. In one such test, putting the holes twice as far apart cut those by 30%, and the line by 0.11 eV.", "binding_energy_eV": {"r²SCAN": 397.88, "RPBE": 397.91, "PBEsol": 398.04}, "shifts": [{"from": "free Sn(NMe2)4's N bonded to 2 C and Sn", "eV": {"r²SCAN": -0.41, "RPBE": -0.51, "PBEsol": -0.35}, "initial-state_part_in_r²SCAN_eV": 1.01, "final-state_part_in_r²SCAN_eV": -1.42}], "in_r²SCAN": {"bader_charge_without_and_with_the_hole_e": [-1.3, -1.19], "species'_gain_of_bader_electrons_with_the_hole": 0.5, "correction_for_the_hole's_images_already_included_eV": -0.17}}, {"line": "Mo 3d5/2", "atom": "Mo5", "which_is": "surface Mo bonded to O and 10 Mo, and to N of the species", "atoms_like_it_with_itself": 1, "bond_lengths_ang": {"O": [2.19], "Mo": "2.56 to 3.30", "species N": [2.3]}, "height_over_the_clean_face's_outermost_heavy_atom_ang": -1.0, "binding_energy_eV": {"r²SCAN": 228.12, "RPBE": 228.06, "PBEsol": 228.07}, "shifts": [{"from": "the substrate's own line", "eV": {"r²SCAN": 0.22, "RPBE": 0.17, "PBEsol": 0.17}, "initial-state_part_in_r²SCAN_eV": 0.4, "final-state_part_in_r²SCAN_eV": -0.18}], "in_r²SCAN": {"bader_charge_without_and_with_the_hole_e": [0.53, 0.09], "correction_for_the_hole's_images_already_included_eV": 0.0}}, {"line": "O 1s", "atom": "O6", "which_is": "surface O bonded to 3 Mo, and to Sn of the species", "atoms_like_it_with_itself": 2, "bond_lengths_ang": {"Mo": [2.08, 2.11, 2.15], "species Sn": [2.34]}, "height_over_the_clean_face's_outermost_heavy_atom_ang": 0.1, "binding_energy_eV": {"r²SCAN": 530.51, "RPBE": 530.53, "PBEsol": 530.77}, "in_r²SCAN": {"bader_charge_without_and_with_the_hole_e": [-1.19, -0.8], "correction_for_the_hole's_images_already_included_eV": 0.0}}, {"line": "Mo 3d5/2", "atom": "Mo7", "which_is": "surface Mo bonded to 2 O and 10 Mo, and to N of the species", "atoms_like_it_with_itself": 1, "bond_lengths_ang": {"O": [2.06, 2.15], "Mo": "2.51 to 3.25", "species N": [2.47]}, "height_over_the_clean_face's_outermost_heavy_atom_ang": -1.1, "binding_energy_eV": {"r²SCAN": 228.36, "RPBE": 228.32, "PBEsol": 228.32}, "shifts": [{"from": "the substrate's own line", "eV": {"r²SCAN": 0.46, "RPBE": 0.42, "PBEsol": 0.42}, "initial-state_part_in_r²SCAN_eV": 0.5, "final-state_part_in_r²SCAN_eV": -0.04}], "in_r²SCAN": {"bader_charge_without_and_with_the_hole_e": [0.66, 0.2], "correction_for_the_hole's_images_already_included_eV": 0.0}}], "agreement_of_the_functionals": {"shifts_whose_sign_they_agree_on": 4, "shifts_whose_sign_they_disagree_on": 0, "other_shifts_within_0.1_eV_of_zero_in_one_or_more": 2, "their_mean_span": "0.12 eV, or 49% of the shifts' mean size"}, "clean_face's_top_atoms'_binding_energies_in_r²SCAN_eV": ["O bonded to 3 Mo, 0.0 Å deep: 530.12", "Mo bonded to 2 O and 10 Mo, 1.1 Å deep: 228.29", "Mo bonded to O and 10 Mo, 1.2 Å deep: 228.05", "Mo bonded to 14 Mo, 3.4 Å deep: 228.01"], "structure": {"about": "In Å, with z along the outward normal. The atoms with lines are numbered, and the rest of the species and the slab's nearest atoms follow.", "cell_ang": [[10.891, 0.0, 0.0], [-3.63, 10.268, 0.0], [0.0, 0.0, 24.0]], "atoms": ["Sn1 0.00 0.00 0.00", "N2 -2.10 -0.23 -0.65", "C3 -0.55 -1.53 2.56", "N4 -0.13 1.50 1.39", "Mo5 -1.96 0.25 -2.90", "O6 0.36 -1.39 -1.85", "Mo7 1.01 0.30 -3.00", "C -0.48 2.86 1.06", "C 0.61 1.44 2.63", "H 0.39 3.54 1.08", "H -1.21 3.27 1.79", "H -0.93 2.94 0.07", "H 1.06 0.46 2.78", "H -0.04 1.66 3.49", "H 1.42 2.19 2.66", "C 0.63 -2.88 0.98", "N 0.22 -1.54 1.33", "H 1.17 -2.91 0.04", "H -0.23 -3.56 0.88", "H 1.28 -3.30 1.76", "H 0.10 -1.75 3.43", "H -1.02 -0.57 2.74", "H -1.33 -2.31 2.55", "C 2.97 -0.60 -0.13", "N 2.09 0.40 -0.78", "C 2.47 1.72 -0.24", "H 2.79 -0.61 0.96", "H 2.76 -1.60 -0.50", "H 4.02 -0.37 -0.30", "H 2.33 1.75 0.84", "H 1.83 2.51 -0.66", "H 3.51 1.95 -0.46", "C -2.93 0.81 0.01", "C -2.56 -1.54 -0.14", "H -2.78 0.79 1.10", "H -3.99 0.63 -0.20", "H -2.67 1.80 -0.35", "H -1.93 -2.35 -0.51", "H -3.60 -1.73 -0.42", "H -2.51 -1.55 0.96", "O -0.36 1.27 -1.82", "Mo -1.03 -2.23 -3.15", "Mo 1.80 -2.32 -3.07", "O 5.81 -1.40 -1.96", "O -5.90 1.19 -1.93", "O -1.39 3.76 -1.97", "O 1.31 -3.95 -1.95", "O -6.81 3.77 -1.96", "Mo 3.52 0.32 -3.08", "Mo -4.52 0.23 -3.08", "Mo 2.63 2.97 -3.16", "Mo 0.03 2.83 -3.10", "Mo -3.63 -2.34 -3.09", "Mo 1.82 1.57 -5.31", "O -4.14 -3.97 -1.95", "Mo -0.02 -0.99 -5.26", "Mo -2.82 2.91 -3.16", "Mo -2.72 -0.98 -5.31", "Mo -0.88 1.56 -5.25", "Mo 2.70 -0.99 -5.32", "Mo 4.40 -2.22 -3.15", "Mo -3.61 1.56 -5.31", "Mo -5.41 2.80 -3.08"]}, "run_times": ["the ground state of a slab in VASP, in PBEsol and then RPBE and then r²SCAN (109 atoms): 3,572 s on 16 vCPUs (Intel Xeon).", "a core hole of a slab in VASP, in PBEsol and then RPBE and then r²SCAN, 7 runs (109 atoms): 2,565 to 5,472 s each on 16 vCPUs (AMD EPYC, Intel Xeon)."]}